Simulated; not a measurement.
{"formula": "HgGeAsBr", "space_group": "P3m1", "property": "spin–orbit splittings at the band edges", "method": {"name": "r²SCAN with spin–orbit coupling", "program": "dft", "known_error": "In our tests on 11 semiconductors with no atom heavier than tellurium, r²SCAN's split-off energies were typically 5% under the measured ones (in Carrier and Wei, arXiv:cond-mat/0403409), while its gaps are usually too narrow, and its spin splittings have had only one test against measurement (Sakano et al., arXiv:1205.3005)."}, "notes": ["The bands, and so the gap, were made self-consistent with spin–orbit coupling, with no atom moved.", "Coordinates of k are in the reciprocal axes of the conventional cell.", "The remaining notes are on the crystal's structure and ground state.", "The gap in r²SCAN+rVV10 is typically 20 to 30% too narrow, by our tests."], "structure": {"cell": {"a": 3.808, "c": 8.531}, "sites": [["Hg", "1a", 0, 0, 0], ["Ge", "1a", 0, 0, 0.2944], ["As", "1b", "1/3", "2/3", 0.4234], ["Br", "1c", "2/3", "1/3", 0.7927]], "relaxed_in": "r²SCAN+rVV10", "starting_structure": "a calculated one from the Alexandria database"}, "values": {"r²SCAN_gap_without_the_coupling_eV": 1.41, "r²SCAN_gap_with_the_coupling_eV": 1.36, "valence_top_at": "near k = (0.06, 0.06, 0.5)", "conduction_bottom_at": "near k = (0.38, 0, 0.15)", "valence_spin_splitting_meV": 63, "conduction_spin_splitting_meV": 26}, "ground_state": {"method": "r²SCAN+rVV10", "program": "dft", "energy_above_hull_meV_per_atom": 64, "magnetic_order": "none"}, "notes_on_the_results": {"notes": ["Without the coupling, neither edge is a threefold level that lies clear of the other bands, so no split-off energy is given.", "Spins at the valence edge: the band's two branches lie 63 meV apart. The edge lies 0.189 Å⁻¹ from A, where time reversal makes them meet, and 192 meV higher than the band there. That is more than the splitting, so the edge has been moved by something else, and no linear coefficient describes it. Close to A the band's branches part by 2αk, with α of 1.28 eV Å across [0 0 1] and next to nothing along it, which doesn't count as the edge's.", "Spins at the conduction edge: the band's two branches lie 26 meV apart. The edge is a valley away from the k-points at which time reversal makes them meet, so it has no linear coefficient. Of such points the band comes nearest to the edge at M, 52 meV higher, near which its branches part by 2αk, with α of 0.16 eV Å along [0 1 0] and next to nothing across it."]}, "run_times": {"this_property": ["r²SCAN single point, 2 runs (4 atoms): 6 s (108 k-points) and 8 s (450 k-points) on 4 vCPUs (Intel Xeon).", "r²SCAN single point with band energies, 5 runs (4 atoms, 108 k-points): from 4 s (bands at 21 k-points) to 10 s (bands at 101 k-points) on 4 vCPUs (Intel Xeon), summing to 33 s.", "r²SCAN+SOC single point with band energies (4 atoms, 108 k-points, with a search for the band edges over many further k-points): 12 s on 16 vCPUs (Intel Xeon).", "Together these used 6.3 vCPU-minutes."]}}